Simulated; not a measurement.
{"formula": "Sc2AgAl3", "space_group": "Fmmm", "property": "relaxed structure and formation energy", "method": {"name": "r²SCAN", "program": "dft", "known_error": "On alloys and other crystals with few anions or none in our tests, it missed measured formation enthalpies by 0.05 eV per atom and volumes by 1.5% on average. Its competing phases and elements may have used any of our builds. Put on one zero, their energies agreed within 0.13 meV per atom in nine of ten, but about one magnetic run in fifty ended in another state."}, "notes": ["A learned potential took the relaxation's first steps, and DFT finished it. No distortion of lower symmetry was looked for, except any that an order of spins or orbitals brings, so the crystal may be unstable against one.", "The hull is built from a list of measured and predicted phases of these elements, in the same method. Most of those were relaxed by a learned potential and then loosely by DFT, which in a few left the potential's cell as it was.", "In our tests the cohesive energies of 22 transition metals missed by 0.4 eV per atom on average, and a compound carries its elements' errors in proportion.", "The states at the Fermi level are averaged over about 0.1 eV.", "A label such as Sc1 counts that element's sites, in the structure's order.", "The formation energy is relative to hcp Sc (ferromagnetic in r²SCAN, unlike the real metal; the moments lower that metal by about 40 meV per Sc atom), fcc Ag and fcc Al."], "caution": "Some of these results are doubtful; see the notes after them.", "values": {"formation_energy_eV_per_atom": -0.446, "energy_above_hull_meV_per_atom": 28, "cohesive_energy_eV_per_atom": 4.06, "band_gap_eV": 0.0, "states_at_fermi_level_per_eV_per_atom": 0.6, "unenhanced_sommerfeld_coefficient_mJ_per_K2_per_mol_of_atoms": 1.41, "density_g_per_cm3": 4.16, "volume_Å3_per_atom": 18.55, "magnetic_order": "ferromagnetic", "kind_of_order_is_decided_in_this_method": false, "net_moment_μB_per_formula_unit": 0.29, "dimensions_of_bonding": 3, "is_polar": false, "nearest_neighbours_Å": {"Ag–Al": 2.58, "Sc–Al": 3.03, "Sc–Ag": 3.04}, "neighbours": {"Sc1": "4 Ag at 3.04 Å, 8 Al (4 at 3.04 and 4 at 3.05 Å) and 2 Sc at 3.19 Å", "Sc2": "10 Al (4 at 3.03, 2 at 3.04 and 4 at 3.05 Å), 2 Ag at 3.06 Å and 2 Sc at 3.17 and 3.21 Å", "Ag": "5 Al (3 at 2.58 and 2 at 3.19 Å) and 6 Sc (4 at 3.04 and 2 at 3.06 Å)", "Al1": "3 Ag (1 at 2.58 and 2 at 3.19 Å), 2 Al at 2.60 Å and 6 Sc at 3.04 Å", "Al2": "1 Ag at 2.58 Å, 4 Al (2 at 2.60 and 2 at 3.19 Å) and 6 Sc (2 at 3.03 and 4 at 3.05 Å)"}, "lowest_mixture_of_other_formulas": [{"formula": "ScAl2", "space_group": "Fd-3m", "share_of_atoms": 0.75, "formation_energy_eV_per_atom": -0.53, "structure_is_from": "the Materials Project"}, {"formula": "ScAg2", "space_group": "I4/mmm", "share_of_atoms": 0.25, "formation_energy_eV_per_atom": -0.292, "structure_is_from": "the Materials Project"}], "energy_above_that_mixture_meV_per_atom": 25}, "structure": {"cell": {"a": 6.386, "b": 8.957, "c": 15.566}, "sites": [["Sc", "8f", 0.25, 0.25, 0.25], ["Sc", "8g", 0.2484, 0, 0], ["Ag", "8i", 0, 0, 0.3327], ["Al", "8i", 0, 0, 0.1666], ["Al", "16m", 0, 0.248, 0.4166]], "relaxed_in": "r²SCAN", "before_relaxation": {"source": "a calculated one from the Alexandria database", "space_group": "Fmmm", "cell": {"a": 6.389, "b": 9.002, "c": 15.65}, "sites": [["Sc", "8f", 0.25, 0.25, 0.25], ["Sc", "8g", 0.2485, 0, 0], ["Ag", "8i", 0, 0, 0.3322], ["Al", "8i", 0, 0, 0.1658], ["Al", "16m", 0, 0.2481, 0.4164]]}}, "notes_on_the_results": {"notes": ["The crystal lies 28 meV per atom above another structure of this formula, one from our own calculations in space group P6_3/mmc. That structure has a formation energy of −0.475 eV per atom and 18.1 Å³ per atom, and is listed with 12 atoms in its primitive cell. On its own mesh of k-points, that structure's gap is zero in r²SCAN.", "The relaxed crystal is itself among the listed phases, one from Alexandria.", "The magnetic order is undecided, since the lowest states are too close to rank with confidence. DFT often gives a metal weak moments that the real one lacks, so this one's may not be real."]}, "run_times": {"relaxation_and_ground_state": ["The learned potential PET-MAD, first guess at the structure, which DFT may not use (12 atoms): 10 s on 4 vCPUs (Intel Xeon).", "r²SCAN single point, 3 runs (12 atoms): from 16 s (189 k-points, light settings) to 39 s (384 k-points) on 4 vCPUs (Intel Xeon), summing to 84 s.", "r²SCAN single point, 12 runs (spin-polarised): from 5 s (12 atoms, 189 k-points, light settings) to 28 s (24 atoms, 96 k-points, light settings) on 16 vCPUs, summing to 2.7 min.", "r²SCAN relaxation, 2 runs (12 atoms, spin-polarised): 15 s (189 k-points, 5 steps) and 34 s (384 k-points, 4 steps) on 16 vCPUs.", "r²SCAN single point with band energies (12 atoms, 384 k-points, bands at 183 k-points, spin-polarised): 39 s on 16 vCPUs (Intel Xeon).", "Together these used 73 vCPU-minutes."]}}